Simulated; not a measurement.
{"formula": "Cs2PuO4", "space_group": "I4/mmm", "property": "relaxed structure and formation energy", "method": {"name": "r²SCAN", "program": "dft", "known_error": "On compounds of Pa to Cm in our tests, with or without rVV10, it missed over 50 measured formation enthalpies by 0.07 to 0.08 eV per atom and 147 volumes by 2.2% on average."}, "notes": ["A learned potential took the relaxation's first steps, and DFT finished it. No distortion of lower symmetry was looked for, except any that an order of spins or orbitals brings, so the crystal may be unstable against one.", "The values with spin–orbit coupling rest on a further run, with no atom moved and the spins started along c. All the others leave it out. With Pa to Cm we haven't tested the coupling's effect on the formation energy against measurement, and it can differ much between functionals and between programs.", "The hull is built from a list of measured and predicted phases of these elements, in the same method. Most of those were relaxed by a learned potential and then loosely by DFT, which in a few left the potential's cell as it was.", "In our tests the cohesive energies of Th to Cm missed by up to 1 eV per atom.", "The density takes Pu's mass number as 244.", "A label such as O1 counts that element's sites, in the structure's order.", "The formation energy is relative to bcc Cs, distorted δ-Pu (not its usual form, antiferromagnetic in r²SCAN, unlike the real metal) and O₂ molecules.", "Our list of phases has no other structure of this formula, so none was compared.", "The relaxed crystal is itself among the listed phases, one from the Materials Project.", "A partly filled 5f shell has several states in r²SCAN, and a calculation can end in one that is up to 0.1 eV per atom above the lowest, with another gap and another ranking of the magnetic orders.", "The moments on plutonium are the spins alone, without the orbital moment, which opposes the spin and is usually as large or larger. The real moments on plutonium, and their order, may be quite different, or they may vanish.", "Plutonium has no stable isotope, so this crystal is radioactive.", "Its gap is called direct or indirect in the zone of the magnetic cell, which is twice as large as the crystal's primitive cell and folds its bands. r²SCAN puts the filled 5f levels of plutonium too high and the empty ones too low, so the real gap may be much wider than r²SCAN's, as it was by 1.5 to 2 eV in our tests of three dioxides.", "Its two gaps alone don't show whether spin–orbit coupling has inverted the bands.", "With spin–orbit coupling a gap in r²SCAN is usually too narrow, unless the bands are inverted, so it needn't be nearer the real one than the gap without.", "r²SCAN can choose the wrong magnetic order, or give one to a crystal that really has none."], "values": {"formation_energy_eV_per_atom": -2.454, "energy_above_hull_meV_per_atom": 0, "cohesive_energy_eV_per_atom": 4.74, "band_gap_eV": 0.6, "gap_is_direct": false, "least_direct_gap_eV": 0.73, "density_g_per_cm3": 6.68, "volume_Å3_per_atom": 20.38, "magnetic_order": "antiferromagnetic", "kind_of_order_is_decided_in_this_method": true, "net_moment_μB_per_formula_unit": 0.0, "formation_energy_with_spin_orbit_eV_per_atom": -2.51, "band_gap_with_spin_orbit_eV": 0.27, "dimensions_of_bonding": 3, "is_polar": false, "nearest_neighbours_Å": {"Pu–O": 1.87, "Cs–O": 3.13}, "neighbours": {"Cs": "9 O (4 at 3.13, 4 at 3.15 and 1 at 3.28 Å)", "Pu": "6 O (2 at 1.87 and 4 at 2.19 Å, the nearest two 180° apart) [PuO₆ octahedron, uneven bonds]", "O1": "2 Pu at 2.19 Å (180° apart) and 4 Cs at 3.15 Å", "O2": "1 Pu at 1.87 Å and 5 Cs (4 at 3.13 and 1 at 3.28 Å)"}, "shortest_distances_of_other_pairs_Å": {"Cs–Pu": 3.84}, "lowest_mixture_of_other_formulas": [{"formula": "Cs5PuO6", "space_group": "C2/m", "share_of_atoms": 0.49, "formation_energy_eV_per_atom": -2.05, "structure_is_from": "Alexandria"}, {"formula": "Cs2Pu2O7", "space_group": "C2/m", "share_of_atoms": 0.449, "formation_energy_eV_per_atom": -2.598, "structure_is_by_analogy": true}, {"formula": "PuO2", "space_group": "Fm-3m", "share_of_atoms": 0.061, "formation_energy_eV_per_atom": -3.581, "structure_is_from": "the Materials Project"}], "energy_above_that_mixture_meV_per_atom": -65}, "structure": {"cell": {"a": 4.385, "c": 14.842}, "sites": [["Cs", "4e", 0, 0, 0.3473], ["Pu", "2a", 0, 0, 0], ["O", "4c", 0, 0.5, 0], ["O", "4e", 0, 0, 0.1263]], "relaxed_in": "r²SCAN", "before_relaxation": {"source": "a calculated one from the Materials Project", "space_group": "I4/mmm", "cell": {"a": 4.367, "c": 14.89}, "sites": [["Cs", "4e", 0, 0, 0.3456], ["Pu", "2a", 0, 0, 0], ["O", "4c", 0, 0.5, 0], ["O", "4e", 0, 0, 0.1271]]}}, "notes_on_the_results": {"notes": ["Through its 6 O, Pu shares corners with 4 Pu (Pu–O–Pu 180°). That count leaves out Cs."]}, "run_times": {"relaxation_and_ground_state": ["r²SCAN single point, 8 runs: from 12 s (7 atoms, 243 k-points, light settings) to 73 s (7 atoms, 800 k-points, spin-polarised) on 4 vCPUs (Intel Xeon), summing to 4.0 min.", "r²SCAN single point, 6 runs (14 atoms, spin-polarised): from 20 s (128 k-points, light settings) to 52 s (400 k-points) on 16 vCPUs (Intel Xeon), summing to 3.4 min.", "r²SCAN relaxation, 2 runs (spin-polarised): 36 s (7 atoms, 288 k-points, 6 steps) and 50 s (14 atoms, 64 k-points, 5 steps) on 16 vCPUs (Intel Xeon).", "r²SCAN single point with band energies, 2 runs (14 atoms, 400 k-points, spin-polarised): 41 s (bands at 96 k-points) and 58 s (bands at 33 k-points) on 16 vCPUs (Intel Xeon).", "r²SCAN single point with band energies (14 atoms, 48 k-points, bands at 11 k-points, spin-polarised): 65 s on 4 vCPUs (Intel Xeon).", "r²SCAN+SOC single point with band energies, 2 runs (14 atoms, 48 k-points): 2.9 min (bands at 11 k-points) and 7.2 min (with a search for the band edges over many further k-points) on 16 vCPUs (Intel Xeon).", "Together these used 4.8 vCPU-hours."]}}